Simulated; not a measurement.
{"property": "capture of carriers at a defect's level", "host": "monoclinic HfO₂", "formula": "HfO2", "space_group": "P2_1/c", "defect": "La on a site of Hf next to Si on a site of Hf", "symbol": "La_Hf–Si_Hf", "level": "(-2/-3)", "series": ["Capture at the levels of La_Hf–Si_Hf in monoclinic HfO₂", "Capture at the (-2/-3) level of La_Hf in monoclinic HfO₂, alone and with a neighbouring defect", "Capture at the (-2/-3) level of Si_Hf in monoclinic HfO₂, alone and with a neighbouring defect"], "method": "Every value is calculated by DFT, and not measured, in our plane-wave PAW DFT code. Each is under its method's name: the screened hybrid HSE06; DD-r²SCAN, which is r²SCAN with a share of 1/ε∞ = 0.22 of unscreened exact exchange; the middle-range hybrid HISS; or plain r²SCAN, whose gap is too narrow. The cell has 144 sites, on r²SCAN's lattice, with one mean-value k-point and smooth cutoffs centred on 510 eV (HSE06 and HISS) and 540 eV (DD-r²SCAN and r²SCAN). Each charge's start came from a search of many sites, shapes and spins in r²SCAN and HSE06, on an earlier build. HSE06 relaxed those starts. To find two states that a downhill path joins, one charge's structure is then given the other charge and relaxed. Each method relaxed both states at those spins, and followed each along the line through the minima, with closed shells kept unpolarised. Lower electronic states were searched for at both minima's structures, and not at the other points. The points take a looser SCF tolerance than the default, which moved a test's energy by under 0.2 meV. Where the carrier leaves its orbital on the defect, the difference of the two curves is extended as a straight line. Levels have Kumagai and Oba's correction (Phys. Rev. B 89, 195205), and count from that method's own band edges. The ions beyond the cell are added, as a second vibration that a point charge displaces, to the relaxation energies, Huang–Rhys factors, light, barriers and cross-sections. Cross-sections follow Alkauskas, Yan and Van de Walle (Phys. Rev. B 90, 075202), on each method's anharmonic curves. All take HSE06's electron–phonon coupling with the bands within 26 meV of the edge, uncorrected for the cell's charge, and a point charge's Sommerfeld factor at HSE06's harmonic mean mass. That analysis is by our own code. There is no spin–orbit coupling, dispersion term, vibrational entropy or narrowing of the gap by vibrations.", "lab_check": {"result": "This kind missed most of the marks that were set before it was compared with measurements. Only its levels passed. The figures are HSE06's, mostly for Si, Ge and GaN, and no gate oxide or silicon nitride was checked.", "levels": "Passed in HSE06 and DD-r²SCAN, and missed in the other two. 55 of 57 were found, and missed by 0.13 eV on average (10% of the gap), and by up to 0.67. DD-r²SCAN's missed by 0.13, HISS's by 0.18 and r²SCAN's by 0.28. Differences within a host missed by 0.14 eV, which is 90% of their mean size, though those over 0.2 eV had the right sign in 93% of pairs. The only three in oxides (Ga₂O₃ and ZnO) were all about 0.4 eV too shallow (34 to 71% of their depth). HSE06's gaps of GaN and AlN are 8% too narrow, and the other hybrids' 5 to 16% too wide. Oxides' gaps may be further off.", "relaxation_energies": "Missed. 20 were too large by 0.17 eV on average (53% of the measured mean), as an offset and not a factor, and the other hybrids' were larger still. In GaN about 0.07 eV of that comes from how the measured ones are defined. Changes within a host were good to 28%, and those over 0.1 eV had the right sign in 96% of pairs. Ten phonon energies were 37% too low, largely as they leave out the ions beyond the cell.", "light": "Missed. All 16 energies were too low, by 0.45 eV on average (17%; DD-r²SCAN's missed by 12% and HISS's by 11%) and by up to 1.3 in ZnO, though changes over 0.2 eV within a host all had the right sign. Ten widths in GaN were within 11% on average, but their order was unreliable.", "cross_sections": "Missed badly. 30 of 44 got a value. The 16 that release under three times their relaxation energy were off by a median factor of 10, and by up to 10⁵. The other 14 were off by a median factor of about 6,000, and by up to 10¹⁰ or more, nearly all too low, as were all 7 at attractive centres.", "barriers": "Missed. The cross-sections' own had a value for only 11, which missed by 0.02 eV on average, or as much as their size. Of the 16 classical barriers on the curves, 8 were under 0.1 eV, and the rest were 0.12 to 2.3 eV. So a high barrier or a small cross-section here doesn't show that the real capture is slow."}, "known_error": "A random sample, of 69 levels of 25 defects, was repeated in HSE06 in a cell about twice as large, at one k-point. In gaps over 2 eV the levels moved by 0.3% of the gap on average, the relaxation energies by 1.5% of their mean and the barriers by 5% of theirs. In narrower gaps those were 1.3%, 7% and 27%, the last mostly in a few cases. Cross-sections typically moved under twofold, but at worst by over 10⁵ (in Ge). By the later, fuller set of those repeats, about one in nine distances between the minima, and one in seven Huang–Rhys factors, moved by 10% or more. Searching 26 crossings in all coordinates changed their barriers by about 20% of their mean, and lowered 5 by over 0.1 eV. In a small cell, VASP's HSE06 repeated 172 sums of the two relaxation energies to 0.3% of their mean in the wider gaps, and to 0.5% in the narrower. In one more it ended in another electronic state, and was 55% higher. A barrier that rests on an extended curve is rough. Searching 61 defects again, with three times the random moves, found a lower state at 7 of their 183 stable charges (4%).", "definitions": "Q is the mass-weighted distance along the straight line from the higher charge's minimum (x = 0) to the lower's (x = 1). A charge's relaxation energy is its energy at the other's structure above its own minimum. Its phonon energy is from the cell's curvature along Q about that minimum, and its Huang–Rhys factor counts the phonons in its relaxation. A barrier on the curves is the least classical energy at which the two states meet, with the carrier at its band's edge. Tunnelling or a crossing off the line can make a real activation energy far lower, and a repulsive centre's field adds to it. Marcus's is (released − λ)²/4λ, for the mean relaxation energy λ, where the two are within twofold. A capture is inverted if it releases more than the final charge's relaxation energy. Light's energies are vertical ones, between the level and that band's edge. They're given where they lie in the gap and both charges keep the carrier on the defect, and don't show that it glows. A width is at half height, for a Gaussian. It takes one vibration along the line for all those in the cell, and so is narrower than they would give wherever soft and stiff ones both take part. A cross-section is for direct capture by many phonons alone, into one final structure, and is the coefficient over √(3kT/m), with the density-of-states mass. It leaves out capture through excited or hydrogen-like states, other vibrations, Auger capture and light, so a real one can be far larger. The carrier is taken to be in its band, though many oxides trap holes by themselves. A host's atom between the sites, with an empty site beside it, has sometimes just swung aside by about 1 Å, with its bonds whole. A small v is a vacancy.", "notes_with_values_in_HSE06_unless_they_name_another_method": ["In this host HSE06 traps a hole with no defect, about 0.11 eV from its band's edge. So a defect binds one only by as much as its level is deeper than that.", "Some of these results are doubtful; see the notes after them."], "band_gap_eV": {"HSE06": 5.72, "DD-r²SCAN": 6.58, "HISS": 6.58, "r²SCAN": 4.59}, "level_above_valence_band_eV": {"HSE06": 5.16, "DD-r²SCAN": 5.81, "HISS": 5.97, "r²SCAN": 4.47}, "distance_between_the_minima_u½Å": {"HSE06": 2.16, "DD-r²SCAN": 2.19, "HISS": 2.16, "r²SCAN": 2.13}, "longest_move_of_an_atom_Å": {"HSE06": 0.2, "DD-r²SCAN": 0.22, "HISS": 0.21, "r²SCAN": 0.21}, "part_of_each_relaxation_energy_from_ions_beyond_the_cell_eV": 0.28, "states": [{"charge": -2, "net_spin_μB": 1, "structure_in_HSE06": "One La lies on a 7-fold site of Hf, with 7 O at 2.21 to 2.46 Å. One Si lies 0.64 Å from a 7-fold site of Hf, with 3 O at 1.63 to 1.69 Å. Those two atoms are 3.81 Å apart.", "relaxation_energy_eV": {"HSE06": 1.28, "DD-r²SCAN": 1.33, "HISS": 1.39, "r²SCAN": 1.16}, "phonon_energy_meV": {"HSE06": 43, "DD-r²SCAN": 44, "HISS": 46, "r²SCAN": 41}, "Huang_Rhys_factor": {"HSE06": 26.0, "DD-r²SCAN": 27.0, "HISS": 28.0, "r²SCAN": 25.0}}, {"charge": -3, "net_spin_μB": 0, "structure_in_HSE06": "One La lies on a 7-fold site of Hf, with 7 O at 2.22 to 2.47 Å. One Si lies 0.53 Å from a 7-fold site of Hf, with 3 O at 1.71 to 1.83 Å. Those two atoms are 3.74 Å apart.", "relaxation_energy_eV": {"HSE06": 1.08, "DD-r²SCAN": 1.13, "HISS": 1.22, "r²SCAN": 0.88}, "phonon_energy_meV": {"HSE06": 40, "DD-r²SCAN": 40, "HISS": 42, "r²SCAN": 36}, "Huang_Rhys_factor": {"HSE06": 23.0, "DD-r²SCAN": 24.0, "HISS": 26.0, "r²SCAN": 20.0}}], "electron_capture": {"reaction": "La_Hf–Si_Hf(-2) + e⁻ → La_Hf–Si_Hf(-3)", "centre": "repulsive", "energy_released_eV": {"HSE06": 0.56, "DD-r²SCAN": 0.77, "HISS": 0.61, "r²SCAN": 0.11}, "barrier_on_the_curves_eV": {"HSE06": 0.08, "DD-r²SCAN": 0.04, "HISS": 0.09}, "Marcus's_barrier_eV": {"HSE06": 0.08, "DD-r²SCAN": 0.04, "HISS": 0.09, "r²SCAN": 0.2}, "absorbed_light_that_frees_the_carrier_eV": {"HSE06": 1.83, "DD-r²SCAN": 2.1, "HISS": 2.0, "r²SCAN": 1.27}, "direct_multiphonon_cross_section_at_300_K_cm²": {"HSE06": 5.1e-19, "DD-r²SCAN": 2.3e-18, "HISS": 3e-19, "r²SCAN": 3.1e-21}, "its_range_among_the_hybrids_in_decades": 0.9, "in_HSE06": {"coupling_eV_per_u½Å": 0.063, "coupling_taken_at": "La_Hf–Si_Hf(-3)", "Sommerfeld_factor_at_300_K": 0.00016, "coefficient_at_300_K_cm³_per_s": 4.8e-12, "cross_section_cm²": {"150 K": 2e-20, "450 K": 2.6e-18}, "its_activation_energy_near_300_K_eV": 0.11}}, "hole_capture": {"reaction": "La_Hf–Si_Hf(-3) + h⁺ → La_Hf–Si_Hf(-2)", "centre": "attractive", "energy_released_eV": {"HSE06": 5.16, "DD-r²SCAN": 5.81, "HISS": 5.97, "r²SCAN": 4.47}, "barrier_rests_on_an_extended_curve_in": "r²SCAN", "barrier_on_the_curves_eV": {"HSE06": "over 2.5", "DD-r²SCAN": "over 2.5", "HISS": "over 2.5"}, "Marcus's_barrier_eV": {"HSE06": "over 2.5", "DD-r²SCAN": "over 2.5", "HISS": "over 2.5", "r²SCAN": "over 2.5"}, "emitted_light_eV": {"HSE06": 3.88, "DD-r²SCAN": 4.48, "HISS": 4.57, "r²SCAN": 3.31}, "its_width_at_0_K_eV": {"HSE06": 0.6, "DD-r²SCAN": 0.62, "HISS": 0.63, "r²SCAN": 0.58}, "doubts_on_the_cross_section": "In HSE06 the capture releases over three times its relaxation energy, where one vibration gives far too little, and other routes usually take over. An attractive centre often captures much faster through its hydrogen-like states.", "direct_multiphonon_cross_section_at_300_K_cm²": {"HSE06": "under 1e-24", "DD-r²SCAN": "under 1e-24", "HISS": "under 1e-24", "r²SCAN": "under 1e-24"}, "in_HSE06": {"coupling_eV_per_u½Å": 0.014, "coupling_taken_at": "La_Hf–Si_Hf(-2)", "Sommerfeld_factor_at_300_K": 45.0}}, "agreement_between_methods": {"the_level_lies": {"in the gap's upper half": "HSE06, DD-r²SCAN, HISS and r²SCAN"}, "the_lower_barrier_on_the_curves_is": {"the electron's": "HSE06, DD-r²SCAN, HISS and r²SCAN"}, "the_electron's_capture_is": {"not inverted": "HSE06, DD-r²SCAN, HISS and r²SCAN"}, "the_hole's_capture_is": {"inverted": "HSE06, DD-r²SCAN, HISS and r²SCAN"}, "range_of_λ_among_the_hybrids_as_percent_of_its_mean": 10}, "atoms_in_HSE06": {"orbital_that_takes_the_carrier": "By Löwdin's projections at x = 0.5 and one k-point, which can make like atoms differ, it has 63% on Si1 (mostly s), and 3% on the half of the atoms that is furthest from the defect.", "bonds_and_near_distances_that_change_most_Å_from_-2_to_-3": ["O3–Si1 1.691 → 1.832", "O2–Si1 1.666 → 1.759", "O1–Si1 1.634 → 1.706", "Hf1–O1 2.119 → 2.048", "O2–Hf2 2.109 → 2.043", "Hf1–O3 2.161 → 2.105"], "columns": "atom | place at x = 0, in Å from the defect's middle | move to x = 1, in Å | moments at x = 0 and 1, in μB | Bader charges likewise", "nearest_atoms": ["La1 | -1.15 -1.48 0.32 | 0.01 0.02 -0.02 | 0.01 0.00 | 2.18 2.17", "Si1 | 1.15 1.48 -0.32 | 0.05 -0.08 0.11 | 0.56 0.00 | 2.51 1.83", "O1 | -0.08 0.41 -0.38 | -0.17 0.11 0.03 | 0.06 0.00 | -1.54 -1.53", "O2 | 0.54 2.74 0.58 | -0.05 0.05 0.03 | 0.06 0.00 | -1.55 -1.51", "O3 | 0.90 1.96 -1.92 | -0.01 0.00 -0.01 | 0.04 0.00 | -1.53 -1.49", "O4 | 0.74 -2.54 0.76 | 0.01 0.02 -0.01 | 0.00 0.00 | -1.35 -1.36", "O5 | -2.02 -3.02 -1.19 | 0.00 0.01 -0.01 | 0.00 0.00 | -1.40 -1.40", "O6 | -0.43 -0.74 2.46 | 0.00 0.00 0.00 | 0.00 0.00 | -1.35 -1.36", "O7 | -2.44 -3.07 1.61 | 0.01 0.00 -0.01 | 0.00 0.00 | -1.40 -1.40", "O8 | -2.89 -0.20 1.44 | 0.00 0.00 0.00 | 0.00 0.00 | -1.41 -1.41", "O9 | -2.43 -0.28 -1.40 | -0.04 0.00 -0.02 | 0.00 0.00 | -1.40 -1.40", "O10 | 3.35 2.43 -1.18 | 0.14 0.07 -0.08 | 0.05 0.00 | -1.39 -1.38", "O11 | 2.84 -0.47 -1.31 | 0.08 -0.06 -0.03 | 0.03 0.00 | -1.37 -1.36", "Hf1 | -0.86 0.78 -2.32 | 0.03 0.04 0.02 | 0.01 0.00 | 2.74 2.73", "Hf2 | -1.26 3.82 0.36 | 0.00 0.00 0.00 | 0.01 0.00 | 2.76 2.75"]}, "curves_in_HSE06": {"columns": "x | Q in u½Å | the cell's energy in eV above its own minimum, of La_Hf–Si_Hf(-2) | of La_Hf–Si_Hf(-3). Brackets mark a point that the curve leaves out, as one charge's electrons are changing their state there or before it, and a dash one that wasn't obtained.", "points": ["-1.59 | -3.42 | 2.496 | –", "-1.14 | -2.47 | 1.385 | (2.686)", "-0.75 | -1.62 | 0.602 | (1.997)", "-0.37 | -0.80 | 0.144 | (1.359)", "0.00 | 0.00 | 0.000 | 0.791", "0.25 | 0.54 | 0.065 | 0.465", "0.50 | 1.08 | 0.256 | 0.213", "0.75 | 1.62 | 0.567 | 0.054", "1.00 | 2.16 | 0.993 | 0.000", "1.40 | 3.03 | 1.901 | 0.144", "1.82 | 3.93 | 3.107 | 0.597", "2.26 | 4.88 | 4.617 | 1.390", "2.74 | 5.91 | 6.469 | 2.584"]}, "host_crystal": {"primitive_cell_Å": ["5.1136 0.0000 -0.0068", "0.0000 5.1816 0.0000", "-0.8647 0.0000 5.2237"], "supercell_matrix": [[-1, 2, -1], [1, 2, 1], [2, -1, -1]], "nearest_image_Å": 12.4, "means_over_directions_in_r²SCAN": {"optical_permittivity": 4.55, "static_permittivity": 17.6, "mean_longitudinal_optical_phonon_meV": 83}, "masses_of_one_band_and_valley_in_HSE06": {"electron": {"density_of_states": 1.6, "harmonic_mean": 1.3}, "hole": {"density_of_states": 3.1, "harmonic_mean": 2.7}}}, "notes_on_the_results": {"notes_with_values_in_HSE06_unless_they_name_another_method": ["La_Hf–Si_Hf(-2) is never the lowest charge (a negative U), by at least 0.10 eV: -1 and -3 are equal at 5.26 eV from the valence band's edge."]}, "run_times": ["HSE06 relaxation and search for lower electronic states in our DFT code, 3 runs (144 atoms): 33 to 39 s each on one H100.", "HSE06 in our DFT code: both charges' relaxations, the points of both curves, and the searches for lower electronic states (144 atoms): 257 s on one H100.", "HSE06 relaxation of the perfect supercell, and band edges in the primitive cell, in our DFT code (144 atoms): 19 s on one H200.", "HSE06 electron–phonon couplings with the band edges in our DFT code (144 atoms): 174 s on one H100.", "DD-r²SCAN in our DFT code: both charges' relaxations, the points of both curves, and the searches for lower electronic states (144 atoms): 311 s on one H100.", "DD-r²SCAN relaxation of the perfect supercell, and band edges in the primitive cell, in our DFT code (144 atoms): 17 s on one H200.", "HISS in our DFT code: both charges' relaxations, the points of both curves, and the searches for lower electronic states (144 atoms): 312 s on one H100.", "HISS relaxation of the perfect supercell, and band edges in the primitive cell, in our DFT code (144 atoms): 49 s on one H200.", "r²SCAN in our DFT code: both charges' relaxations, the points of both curves, and the searches for lower electronic states (144 atoms): 1,610 s on 32 vCPUs (AMD EPYC 9755).", "r²SCAN relaxation of the perfect supercell, and band edges in the primitive cell, in our DFT code (144 atoms): 20 s on 32 vCPUs (AMD EPYC)."]}